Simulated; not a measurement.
{"formula": "Li2SrNb2O7", "space_group": "I4/mmm", "property": "electric field gradients and quadrupole couplings", "method": {"name": "r²SCAN", "program": "dft", "known_error": "In our tests on 74 crystals, 83 quadrupole couplings of various elements lay typically 10% from the measured ones, and within 25% four times in five, though small ones can be far off."}, "notes": ["The gradients are for atoms at rest. Vzz is the tensor's principal value of largest size. A coupling is the size of eQVzz/h, for the isotope's tabulated quadrupole moment Q (Stone, IAEA, INDC(NDS)-0833, 2021). A site's number counts its element's sites in the structure's order.", "The remaining notes are on the crystal's structure and ground state.", "A measured crystal that otherwise matches it is reported with a distortion to a lower symmetry, which the calculated one lacks.", "The gap in r²SCAN is typically 20 to 30% too narrow, by our tests."], "values": {"sites": {"Li": {"Vzz_1e21_V_per_m2": 0.22, "asymmetry": 0.0, "isotope": "7Li", "quadrupole_coupling_size_MHz": 0.213, "highest_NQR_line_MHz": 0.107}, "Sr": {"Vzz_1e21_V_per_m2": 0.35, "asymmetry": 0.0, "isotope": "87Sr", "quadrupole_coupling_size_MHz": 2.55, "highest_NQR_line_MHz": 0.425}, "Nb": {"Vzz_1e21_V_per_m2": -5.07, "asymmetry": 0.0, "Vzz_axis": "along c (towards a neighbouring O)", "isotope": "93Nb", "quadrupole_coupling_size_MHz": 39.2, "highest_NQR_line_MHz": 6.54}, "O1": {"Vzz_1e21_V_per_m2": 1.18, "asymmetry": 0.0, "isotope": "17O", "quadrupole_coupling_size_MHz": 0.732, "highest_NQR_line_MHz": 0.22}, "O2": {"Vzz_1e21_V_per_m2": -2.41, "asymmetry": 0.0, "isotope": "17O", "quadrupole_coupling_size_MHz": 1.49, "highest_NQR_line_MHz": 0.447}, "O3": {"Vzz_1e21_V_per_m2": 1.78, "asymmetry": 0.68, "isotope": "17O", "quadrupole_coupling_size_MHz": 1.1, "highest_NQR_line_MHz": 0.307}}}, "structure": {"cell": {"a": 3.959, "c": 18.013}, "sites": [["Li", "4d", 0, 0.5, 0.25], ["Sr", "2a", 0, 0, 0], ["Nb", "4e", 0, 0, 0.3837], ["O", "2b", 0, 0, 0.5], ["O", "4e", 0, 0, 0.2801], ["O", "8g", 0, 0.5, 0.1058]], "relaxed_in": "r²SCAN", "starting_structure": "a calculated one from the Materials Project"}, "ground_state": {"method": "r²SCAN", "program": "dft", "energy_above_hull_meV_per_atom": 11, "magnetic_order": "none"}, "notes_on_the_results": {"notes": ["By Löwdin's projections, Nb's d orbitals hold 3.06 electrons, and dxy + dx²−y² − (dxz + dyz)/2 − dz² is −0.09, with z along the axis of Vzz. These counts move charge from anions to cations, so they compare only between sites with like neighbours, and to about 0.03 electron. A positive imbalance makes Vzz more positive, but uneven p orbitals, which aren't counted, often outweigh it."]}, "run_times": {"this_property": ["r²SCAN single point with electric field gradients (12 atoms, 256 k-points): 14 s on 4 vCPUs (Intel Xeon).", "r²SCAN single point (12 atoms, 256 k-points): 8 s on 4 vCPUs (Intel Xeon).", "Together these used 88 vCPU-seconds."]}}